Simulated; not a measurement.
{"formula": "La2Pt3", "space_group": "Immm", "property": "orbital make-up of the electronic states", "method": {"name": "r²SCAN, with Löwdin's projections of the states", "program": "our DFT code", "known_error": "In our tests on 61 crystals, our DFT code and VASP agreed within 0.05 eV on a centre and 1 point on a share nine times in ten, but another choice of orbitals often changes a share by 10 to 60% of itself, and typically moves a centre by 0.1 eV, or by 0.3 for an early metal's d and 0.7 for a metal's p."}, "notes": ["Our DFT code projects the states on free atoms' orbitals, made orthogonal by Löwdin's method, and our own script averages over energy, so counts and shares are approximate.", "A shell's centre is the mean energy of the middle 80% of its filled states, over all its element's atoms, and its marks are the means around their 10% and 90% points. Its count includes its share of the bonds, so a formally empty shell has one too.", "Energies are from the Fermi level, and states are counted down to −12 eV, or −17 for La 5d. A shell may have gaps between its marks, so its centre is a mean and needn't be a level. Weight in a distant band can pull a mark far out, and the centre too.", "Densities of states are of both spins, and are converged to about 5%, except beside narrow peaks and in dips. Those at the Fermi level are averaged over about 0.1 eV, so beside a steep edge they take in its tail.", "The rest of the states lies in shells that aren't named, such as most elements' outer s, or in no orbital, as between the atoms. Most metals' empty p shells aren't projected on, so their neighbours' counts and shares take in part of that weight.", "The d shell of La is wide enough to take in part of the neighbours' states, so its weight in the filled states and at the Fermi level can be too high.", "The f shell of La is empty in the free atom, so its count is mixed in from other states, and its weight in the filled states and at the Fermi level depends much on the projection.", "These states are calculated without spin–orbit coupling, which would split Pt 5d."], "structure": {"cell": {"a": 4.18, "b": 6.778, "c": 8.126}, "sites": [["La", "4i", 0, 0, 0.2739], ["Pt", "2b", 0, 0.5, 0.5], ["Pt", "4g", 0, 0.2983, 0]], "relaxed_in": "r²SCAN", "starting_structure": "a calculated one from the Alexandria database"}, "values": {"filled_shells": {"La 5d": {"electrons_per_atom": 2.1, "centre_eV": -3.01, "lower_mark_eV": -5.0, "upper_mark_eV": -0.4}, "La 4f": {"electrons_per_atom": 0.2, "centre_eV": -2.54, "lower_mark_eV": -4.2, "upper_mark_eV": -0.4}, "Pt 5d": {"electrons_per_atom": 9.0, "centre_eV": -3.13, "lower_mark_eV": -4.5, "upper_mark_eV": -1.6}}, "states_at_the_fermi_level_per_eV_per_atom": 0.53, "mean_states_per_eV_per_atom_in_ranges_from_the_fermi_level": {"−1.5 to 0 eV": 0.56, "−0.3 to 0 eV": 0.56, "0 to 0.3 eV": 0.55, "0 to 1.5 eV": 0.66}, "shares_at_the_fermi_level_percent": {"La 5d": 48, "Pt 5d": 22, "La 4f": 5, "the rest": 25}, "states_at_the_fermi_level_per_eV_per_atom_of_its_element": {"La 5d": 0.64, "La 4f": 0.069, "Pt 5d": 0.19}}, "ground_state": {"method": "r²SCAN", "program": "our DFT code", "energy_above_hull_meV_per_atom": 37, "magnetic_order": "none"}, "notes_on_the_results": {"notes": ["Within 1.5 eV of the Fermi level the density of states, per eV and atom and averaged over about 0.1 eV, is highest (0.95) at +1.35 eV. Within 1.5 eV of the Fermi level it is lowest (0.35) at −0.70 eV."]}, "run_times": {"this_property": ["Our DFT code, r²SCAN single point with density of states (5 atoms, 10×10×10 k-mesh, 18×18×18 k-mesh for the density of states): 30 s on 16 vCPUs (AMD EPYC)."]}}